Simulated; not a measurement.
{"formula": "HgZnS2", "space_group": "Pmn2_1", "property": "effective masses", "method": {"name": "r²SCAN without spin–orbit coupling or phonons, as the bare bands' conductivity masses, averaged over each edge's carriers at 300 K", "program": "The DFT code and BoltzTraP2 26.3.1"}, "notes": ["A carrier's mass is the harmonic mean over directions.", "The distance to the next band is the least at one k-point, among the states within 0.1 eV of the edge."], "caution": "Some of these results are doubtful; see the notes after them.", "structure": {"cell": {"a": 3.959, "b": 8.032, "c": 5.66}, "sites": [["Hg", "2a", 0, 0.1402, 0], ["Zn", "2a", 0, 0.6165, 0.0062], ["S", "2a", 0, 0.3956, 0.7342], ["S", "2a", 0, 0.8606, 0.7869]], "relaxed_in": "r²SCAN", "starting_structure": "a calculated one from the Alexandria database"}, "values": {"electron_mass_mₑ": 0.13, "electron_masses_by_direction_mₑ": {"along b": 0.12, "along a": 0.13, "along c": 0.14}, "electron_density_of_states_mass_mₑ": 0.12, "effective_density_of_conduction_states_at_300_K_per_cm3": 1e+18, "conduction_bottom_at": "Γ", "distance_to_the_next_conduction_band_eV": 1.95, "hole_mass_mₑ": 0.68, "hole_masses_by_direction_mₑ": {"along a": 0.29, "along c": 1.1, "along b": 25}, "hole_density_of_states_mass_mₑ": 1.5, "effective_density_of_valence_states_at_300_K_per_cm3": 4.8e+19, "valence_top_at": "Γ", "distance_to_the_next_valence_band_eV": 0.03}, "ground_state": {"method": "r²SCAN", "program": "dft", "energy_above_hull_meV_per_atom": 31, "magnetic_order": "none"}, "notes_on_the_results": {"notes": ["The gap of these bands, 0.87 eV, is well under HSE06's with spin–orbit coupling, 1.48, so a light band's mass is probably too light.", "The remaining notes are on the crystal's structure and ground state.", "Without spin–orbit coupling, a narrow gap in r²SCAN of a compound of Sb, Te, Hg or Tl can be too wide as well as too narrow."], "on_the_method": {"known_error": "These bands' gap is far from HSE06's, which our tests don't cover, and a light band's mass can then be off by a factor of two or more."}}, "run_times": {"this_property": ["r²SCAN single point with band energies (8 atoms, 120 k-points, bands at 69 k-points): 22 s on 4 vCPUs (AMD EPYC).", "r²SCAN single point with band energies, 5 runs (8 atoms, 120 k-points): from 9 s (bands at 255 k-points) to 19 s (bands at 320 k-points) on 16 vCPUs (AMD EPYC), summing to 63 s.", "BoltzTraP2, band interpolation and Boltzmann transport (8 atoms, 4 bands, 728 irreducible k-points): 28 s on 4 vCPUs (AMD EPYC).", "Together these used 20 vCPU-minutes."]}}